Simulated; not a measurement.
{"formula": "Eu2CmTaO6", "space_group": "P2_1/c", "property": "magnetic ground state among collinear orders", "method": {"name": "r²SCAN", "program": "dft", "known_error": "On compounds of Ce, Yb and the actinides in our tests, it told rightly whether a magnet has a net moment or is an antiferromagnet in 29 of 41, and gave moments to 30 of 43 that have no magnetic order."}, "notes": ["The moments are spins alone, and a site's is that within a sphere whose radius is about 0.4 of its atom's shortest bond.", "The values with spin–orbit coupling rest on a further run, with no atom moved and the spins started along c. All the others leave it out.", "Nearly all the compounds of Cm from which the hull is built are copies of like elements' compounds, so a missing competing phase is likelier than usual.", "r²SCAN can make the volume of a compound of divalent Eu 5% too small.", "r²SCAN puts europium's filled 4f states too high, so the real gap may be much wider than r²SCAN's.", "The ground state's two gaps alone don't show whether spin–orbit coupling has inverted the bands.", "With spin–orbit coupling a gap in r²SCAN is usually too narrow, unless the bands are inverted, so it needn't be nearer the real one than the gap without."], "caution": "Some of these results are doubtful; see the notes after them.", "structure": {"cell": {"a": 5.805, "b": 5.985, "c": 10.103, "beta": 124.74}, "sites": [["Eu", "4e", 0.2644, 0.051, 0.7493], ["Cm", "2a", 0, 0, 0], ["Ta", "2d", 0.5, 0, 0.5], ["O", "4e", 0.1675, 0.0372, 0.2714], ["O", "4e", 0.2751, 0.6862, 0.0518], ["O", "4e", 0.3792, 0.2244, 0.0594]], "relaxed_in": "r²SCAN", "starting_structure": "a guess, made by putting other elements into another crystal's structure, with its cell estimated from like compounds, by learned potentials and a fit to DFT's volumes"}, "values": {"magnetic_order": "ferrimagnetic", "kind_of_order_is_decided_in_this_method": false, "net_moment_μB_per_formula_unit": 7.0, "magnetisation_T": 0.57, "site_moments_μB": {"Eu": 6.67, "Cm": -6.3}, "with_spin_orbit": {"sizes_of_spin_moments_μB": {"Eu": 6.62, "Cm": 0.94}, "net_spin_moment_μB_per_formula_unit": 14.86}, "without_it_on_the_same_k_points": {"sizes_of_spin_moments_μB": {"Eu": 6.67, "Cm": 6.3}, "net_spin_moment_μB_per_formula_unit": 7.0}, "list_of_orders": [{"order": "the ground state's order (spins opposed in none of the Cm–Cm pairs at 5.80 Å, none at 5.87 Å, none of the Eu–Eu pairs at 4.05 Å and all of the Cm–Eu pairs at 3.39 Å)", "energy_meV_per_magnetic_atom": -4.8}, {"order": "spins opposed in none of the Cm–Cm pairs at 5.80 Å, all at 5.87 Å, all of the Eu–Eu pairs at 4.05 Å and half of the Cm–Eu pairs at 3.39 Å", "energy_meV_per_magnetic_atom": -4.3}, {"order": "spins opposed in none of the Cm–Cm pairs at 5.80 Å, none at 5.87 Å, half of the Eu–Eu pairs at 4.05 Å and 3/4 of the Cm–Eu pairs at 3.39 Å", "energy_meV_per_magnetic_atom": -4.1}, {"order": "spins opposed in all of the Cm–Cm pairs at 5.80 Å, all at 5.87 Å, none of the Eu–Eu pairs at 4.05 Å and all of the Cm–Eu pairs at 3.39 Å", "energy_meV_per_magnetic_atom": -3.8}, {"order": "parallel spins", "energy_meV_per_magnetic_atom": 0}]}, "ground_state": {"method": "r²SCAN", "program": "dft", "energy_above_hull_meV_per_atom": 12}, "notes_on_the_results": {"notes": ["By their coarse meshes of k-points, the list's energies can be several meV off.", "One structure of this formula that might lie lower, Eu₂CmTaO₆ (structure by analogy, space group Pc, with 20 atoms in its primitive cell), went uncalculated, so the energy above the hull may be too low.", "Going by its formulas, the lowest mixture of competing phases holds more trivalent Eu than the crystal does. r²SCAN binds that ion too weakly, and so puts the crystal too low against that mixture.", "The magnetic order is undecided, since the lowest states are too close to rank with confidence. One of them has opposed spins and no net moment, and the values are for another. Spins are opposed in all of the Cm–Eu pairs at 3.39 Å and in all at 3.52 Å.", "This is the lowest state found from 19 collinear starts. The list's distances and energies, per Eu or Cm atom, are from rougher runs with fewer k-points, on the structure relaxed from parallel spins. With the full k-points, and relaxed only where that promised a gain, this state lies 4.8 meV per Eu or Cm atom below parallel spins. Relaxing this order promised next to no gain, so its structure is the one to which the parallel start relaxed. The gap depends on the order: in r²SCAN and on the same k-points, another state, with opposed spins and no net moment, has a gap that is 0.21 eV wider. The list leaves out further states, from −4.0 up."]}}